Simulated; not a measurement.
{"formula": "SbF3", "space_group": "Imm2", "property": "relaxed structure and formation energy", "method": {"name": "r²SCAN+rVV10", "program": "our DFT code", "known_error": "On crystals of molecules or chains in our tests, it missed measured formation enthalpies by 0.07 eV per atom and volumes by 3% on average; but in 131 F-rich crystals, r²SCAN+rVV10, mostly without a U, made every volume smaller than the measured one, by 6% on average. Its competing phases and elements may have used any of our builds. Put on one zero, their energies agreed within 0.13 meV per atom in nine of ten, but about one magnetic run in fifty ended in another state."}, "notes": ["A learned potential took the relaxation's first steps, and DFT finished it. No distortion of lower symmetry was looked for, except any that an order of spins or orbitals brings, so the crystal may be unstable against one.", "The values with spin–orbit coupling rest on a further run, with no atom moved. All the others leave it out. In our tests on six compounds, our DFT code and VASP differed by 0.01 eV per atom on average in the coupling's effect on the formation energy.", "The hull is built from a list of measured and predicted phases of these elements, in the same method. Most of those were relaxed by a learned potential and then loosely by DFT, which in a few left the potential's cell as it was.", "A label such as F1 counts that element's sites, in the structure's order.", "The formation energy is relative to rhombohedral Sb and F₂ molecules.", "The gap of a halide in r²SCAN+rVV10 is typically 25 to 35% too narrow, by our tests."], "structure": {"cell": {"a": 3.994, "b": 6.604, "c": 4.648}, "sites": [["Sb", "2a", 0, 0, 0], ["F", "2b", 0, 0.5, 0.3381], ["F", "4d", 0, 0.219, 0.7204]], "relaxed_in": "r²SCAN+rVV10", "before_relaxation": {"source": "a calculated one from the Alexandria database", "space_group": "Imm2", "cell": {"a": 4.098, "b": 6.69, "c": 5.076}, "sites": [["Sb", "2a", 0, 0, 0], ["F", "2b", 0, 0.5, 0.3695], ["F", "4d", 0, 0.2187, 0.7424]]}}, "values": {"formation_energy_eV_per_atom": -2.503, "energy_above_hull_meV_per_atom": 7, "cohesive_energy_eV_per_atom": 3.87, "band_gap_eV": 5.69, "gap_is_direct": false, "least_direct_gap_eV": 5.84, "density_g_per_cm3": 4.84, "volume_Å3_per_atom": 15.32, "magnetic_order": "none", "formation_energy_with_spin_orbit_eV_per_atom": -2.491, "band_gap_with_spin_orbit_eV": 5.61, "least_direct_gap_with_spin_orbit_eV": 5.79, "dimensions_of_bonding": 1, "is_polar": true, "nearest_neighbours_Å": {"Sb–F": 1.94}, "neighbours": {"Sb": "4 F (2 at 1.94 and 2 at 2.13 Å) [SbF₄, all to one side, with angles of 76, 96 and 139°]", "F1": "2 Sb at 2.13 Å (139° apart)", "F2": "1 Sb at 1.94 Å"}, "shortest_distances_of_other_pairs_Å": {"Sb–Sb": 3.99}, "lowest_mixture_of_other_formulas": [{"formula": "Sb2F7", "space_group": "P2_1/m", "share_of_atoms": 0.964, "formation_energy_eV_per_atom": -2.521, "structure_is_from": "the Materials Project"}, {"formula": "Sb", "share_of_atoms": 0.036}], "energy_above_that_mixture_meV_per_atom": -72}, "measured": ["Measured on SbF3 (Ama2): cohesive energy 352 kcal/mol, or 3.82 eV per atom (298 K).", "Measured on SbF3 (Ama2): cohesive energy 352 kcal/mol (298 K).", "Measured on SbF3 (Ama2): cohesive energy 3.66 eV per atom (heats of formation).", "Measured on SbF3 (Ama2): density 4.38 g/cm³ (288 to 298 K).", "Measured on SbF3 (orthorhombic, Ama2): density 4.38 g/cm³ (298 K).", "Measured on SbF3 (Ama2): formation enthalpy -909 kJ/mol (298 K).", "Measured on SbF3 (orthorhombic, Ama2): formation enthalpy -915.5 kJ/mol, or -2.372 eV/atom (298 K).", "Measured on SbF3 (orthorhombic, Ama2): formation enthalpy -915.5 kJ/mol (298 K).", "Measured on SbF3 (Ama2): optical gap 4.3 eV (UV-vis-NIR absorption edge).", "Measured on SbF3 (Ama2): volume 16.76 Å³/atom (diffraction)."], "notes_on_the_results": {"notes": ["Through its 4 F, Sb shares corners with 2 Sb (Sb–F–Sb 139°).", "The strongest bonds, judged by their lengths, form chains, and the shortest contact between those is F–F at 2.57 Å.", "The crystal lies 7 meV per atom above another structure of this formula, a measured one (COD 1527327) in space group Ama2. That structure has a formation energy of −2.510 eV per atom and 15.5 Å³ per atom, and is listed with 8 atoms in its primitive cell. On its own mesh of k-points, that structure's gap is 5.1 eV in r²SCAN+rVV10.", "No moments survive from a start with parallel spins.", "The band gap is indirect, from the zone-boundary point k = (0.5, 0.5, 0.5) to the zone-boundary point k = (0, 1, 0). The least direct gap lies at the zone-boundary point k = (0, 1, 0). Here k is in the reciprocal axes of the conventional cell."]}, "run_times": {"relaxation_and_ground_state": ["The learned potential PET-MAD, first guess at the structure, which DFT may not use (4 atoms): 13 s on 4 vCPUs (AMD EPYC).", "Our DFT code, r²SCAN+rVV10 single point, 2 runs (4 atoms): 5 s (5×5×5 k-mesh) and 6 s (144 k-points, spin-polarised) on 4 vCPUs (Intel Xeon).", "Our DFT code, r²SCAN+rVV10 relaxation, 3 runs (4 atoms): from 7 s (144 k-points, 2 steps) to 14 s (144 k-points, 10 steps) on 4 vCPUs (Intel Xeon), summing to 29 s.", "Our DFT code, r²SCAN+rVV10 single point with band energies, 2 runs (4 atoms, 144 k-points): 5 s (bands at 9 k-points) and 9 s (bands at 172 k-points) on 4 vCPUs (Intel Xeon).", "Our DFT code, r²SCAN+rVV10+SOC single point with band energies (4 atoms, 5×5×5 k-mesh, bands at 12 k-points): 10 s on 4 vCPUs (Intel Xeon).", "Together these used 5.1 vCPU-minutes."]}}